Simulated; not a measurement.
{"formula": "HfMoGa2", "space_group": "Pnma", "property": "optical response and colour of a metal", "method": {"name": "r²SCAN", "program": "dft", "known_error": "In our tests on 21 metals, its reflectance near 633 nm missed the measured one by 4 percentage points in the median, but by 19 to 28 in copper, TiN and AuAl₂, and in an earlier test by 38 in VN."}, "notes": ["The spectrum is that of independent particles, without local fields or spin–orbit coupling. The free electrons' damping isn't calculated, but taken as 0.1 eV. The transitions between bands are smeared by 0.1 eV, and their lifetimes, which would smooth peaks and dips, are left out.", "A reflectance is a flat surface's at normal incidence, and the colour is that of its mirror reflection in daylight. They and ε are means over polarisations. The film is free-standing and has that mean ε, and the sunlight is AM1.5G. The sphere is far smaller than the wavelength, and a value for a range is a mean over photon energy. The dip is the lowest clear local minimum from 390 to 750 nm, and its place is only rough.", "The lowest plasmon is taken as the first energy at which ε₁ rises through zero with an ε₂ under 2, or under 5 if that zero is sharp. The strongest peak of energy loss can lie far higher. Over 8 eV ε₁ often grazes zero, so the plasmon can be many eV wide, and another zero could have counted. Its energy hasn't been tested against measurement."], "values": {"unscreened_plasma_energy_of_free_electrons_eV": 2.81, "least_unscreened_plasma_energy_over_polarisations_eV": 2.18, "polarisation_of_plasmon_and_onset": "along c", "lowest_plasmon_eV": 17.9, "interband_onset_eV": null, "reflectance_percent": {"450 nm": 51, "550 nm": 49, "633 nm": 50, "650 nm": 50}, "permittivity_at_633_nm": {"ε1": 6.7, "ε2": 20}, "dip_in_reflectance": {"wavelength_nm": 530, "reflectance_percent": 48}, "interband_ε2": {"0.5 eV": 57, "0.75 eV": 46, "1 eV": 36, "1.25 eV": 29, "1.5 eV": 24, "2 eV": 20, "3 eV": 21, "5 eV": 12}, "colour_CIELAB": {"L*": 75, "a*": 2, "b*": -2, "C*": 2}, "sunlight_absorbed_by_an_opaque_piece_percent": 46, "daylight_through_a_10_nm_film_percent": 22, "width_of_hyperbolic_range_eV": 0.0, "absorption_of_a_small_sphere_in_water_um2_per_um3": {"400 to 700 nm": 10, "700 to 1350 nm": 4.7}, "mean_interband_ε2_from_800_to_2500_nm": 37}, "structure": {"cell": {"a": 7.118, "b": 3.615, "c": 10.363}, "sites": [["Hf", "4c", 0.2363, 0.25, 0.1983], ["Mo", "4c", 0.4482, 0.25, 0.9078], ["Ga", "4c", 0.0619, 0.25, 0.8403], ["Ga", "4c", 0.2954, 0.25, 0.4842]], "relaxed_in": "r²SCAN", "starting_structure": "a calculated one from the Alexandria database"}, "ground_state": {"method": "r²SCAN", "program": "dft", "energy_above_hull_meV_per_atom": 68, "magnetic_order": "none"}, "notes_on_the_results": {"notes": ["The free electrons' plasma energy is 2.81 eV (2.2 along a, 3.1 along b and 3.1 along c). The plasmon is given for light polarised along c, where the crystal conducts best. That polarisation's ε₁ first rises through zero at 0.58 eV, but with an ε₂ of 45 that is too damped to count as a plasmon. The lowest zero that is sharp, or has little loss, is the plasmon at 17.90 eV.", "For light polarised along c, the ε₂ of the transitions between bands is already over 1 at 0.3 eV, the lowest energy that is looked at, so no onset is given. A clear window, in which it stays under 1 just above the plasmon, is looked for only where the plasmon lies under 5 eV.", "At 633 nm, depending on the polarisation, it reflects 51% along a, 48% along b and 50% along c, a contrast of 3 points.", "The absorption of a small sphere of it in water has no strong, clear peak between 0.5 and 5 eV, but rises to 41 μm² per μm³ by 5 eV. The sphere's plasmon needs ε₁ near −3.5 and a small ε₂.", "From 4.06 eV to 4.86 eV, ε₁ is negative for one polarisation and positive for another, and that is the widest of several such stretches. But to count as hyperbolic it has to be larger in size than ε₂ in both, and no such range is 0.05 eV wide. Within that stretch it comes nearest at 4.68 eV, where ε is −1.0 + 13i along a, −1.8 + 13i along b and 1.1 + 13i along c."]}, "run_times": {"this_property": ["r²SCAN single point with independent-particle optics (16 atoms, 216 k-points, 108-point k-mesh for the optics, 254 bands, k·p interpolation between the k-points): 6.0 min on 4 vCPUs (Intel Xeon)."]}}